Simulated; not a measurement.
{"material": "amorphous Zr₂Al₂O₇", "defect": "Ta in place of Zr", "method": "These results are calculated by density functional theory, in the hybrid HSE06 unless a key names another functional. The film is modelled by 6 periodic cells, with no surface, which were chosen from 8 for a low energy and a wide gap. First the learned potential PET-MAD-S 1.6 quenched them from the melt at about 60 K/ps, with springs to keep hot anions from pairing. r²SCAN then aged each by keeping whichever of over 100 local disturbances lowered it, and r²SCAN+rVV10 relaxed it to zero stress. Plain r²SCAN then relaxed its atoms once more. Each site is a random Zr atom of a cell. The film only relaxes about the defect, and isn't melted or annealed with it, so an impurity that was there during growth may be bonded otherwise. Our plane-wave PAW DFT code relaxed each charge at fixed volume and spin, first in r²SCAN (500 eV) from distorted starts and from the neighbouring charges' structures, and then in HSE06 (450 eV) from the best of those, at Γ. Spin–orbit coupling and zero-point motion are left out. Charged cells have Kumagai and Oba's correction, and vertical levels that of Gake et al., both in our own code, with the film's dielectric constants from perturbation theory in r²SCAN, at Γ in one to three of its cells.", "known_error": "In our tests, mostly on vacancies, H and main-group guests in oxides and nitrides, a site's thermodynamic level in HSE06 moved by 0.05 eV in VASP at the same structures (root mean square), by 0.2 in a cell four times as large, and by 0.2 with 60% more starts, which moved a mean of six sites by 0.1. Most hardly moved, and a few by 1 eV or more. Those starts moved HSE06's vertical levels by 0.4 eV, and formation energies in both HSE06 and r²SCAN by 0.2, apart from two sites in Si₃N₄. Where we compared them, HSE06's gaps of such cells lay from about 1.5 eV under measured ones (SiO₂ and AlN) to about 1 over (Nb₂O₅), so whether a level near an edge is in a real film's gap isn't settled.", "check_against_measurements": "In HSE06, eleven vertical levels in amorphous oxides were 0.9 eV from measured absorption, photoemission and detrapping energies (root mean square), which misses our bar of 0.6, though an absorption also has the attraction that these leave out. The error in a change was 1.2 eV, against 2.1 for predicting none. HSE06's thermodynamic levels in two silicate glasses failed against redox potentials in melts: under 80% of pairs were in order, and changes were worse than predicting none. A melt compensates each charge and these cells don't, and the errors follow the defect's charge, by about 1 eV for each unit.", "definitions": "A level is the Fermi level at which two relaxed charges are equal in energy, whatever barrier lies between them. A vertical level keeps the atoms of its first charge, and has no attraction between electron and hole. Each method's edges are its own highest filled and lowest empty levels of the same cell with nothing added. They can be tail states, and they and the film's own traps can lie on the miscoordinated atoms that a fast quench leaves. U is the level at which a charge gains an electron less that at which it loses one. It is given only at sites where every carrier is on or beside the defect, and the spin on the Ta changes in both steps with no bond between anions made or broken, so its mean needn't be the difference of the mean levels. A carrier counts as spread if under about half of it lies in a sphere of 15 atoms' volume. So small a cell can't hold a shallow, hydrogen-like state. A state with no unpaired electron is spin-restricted. Each method has its own state of each charge, which is the lowest that it found, except that one with a spread carrier has to be 0.7 eV lower to count, and one with a carrier trapped elsewhere 0.5 eV. Charges that weren't tried can be lower, as the film itself can trap further carriers. A bond is any contact within 0.45 Å of the covalent radii's sum that no third atom bridges at over 80°. Formation energies have the Fermi level at the method's own valence edge, and exchange atoms with bcc Ta and ω-Zr. They leave out what the glass itself gained, where undoing the defect shows a gain. If the Ta held all the change, its formal valence would be the charge plus 4. An atom's spin or share is that in its Voronoi cell.", "charges_tried": ["+1", "0", "−1"], "site": "1 of 6", "place_angstrom": [9.92, 1.6, 9.38], "bonds_of_the_Zr_that_was_there_in_r2scan": "O at 2.10, O at 2.13, O at 2.13, O at 2.18, O at 2.21, O at 2.21, O at 2.26 Å", "the_host_cells_atoms_by_number_of_bonds_in_r2scan": {"Al": {"4": 6, "5": 12, "6": 2}, "O": {"3": 49, "4": 20, "5": 1}, "Zr": {"5": 1, "6": 5, "7": 11, "8": 3}}, "structure_before_relaxing_made_from_the_r2scan_host": {"lattice_angstrom": [[10.687, 0.014, -0.02], [0.013, 10.925, -0.003], [-0.019, -0.003, 10.468]], "positions_angstrom": {"Al1": [6.76, 8.61, 7.38], "Al2": [6.93, 5.65, 7.02], "Al3": [1.57, 10.05, 5.78], "Al4": [-0.47, 3.11, 3.59], "Al5": [4.49, 10.68, 9.73], "Al6": [6.2, 10.56, 2.06], "Al7": [4.22, 9.47, 6.69], "Al8": [9.28, 9.75, 7.52], "Al9": [1.66, 5.19, 5.63], "Al10": [7.29, 9.53, 4.71], "Al11": [7.59, 9.87, 10.31], "Al12": [4.49, 6.7, 8.56], "Al13": [7.41, 6.09, 4.16], "Al14": [9.52, 4.32, 1.08], "Al15": [3.92, 2.64, 0.07], "Al16": [1.07, 5.98, 2.55], "Al17": [9.47, 0.79, 5.26], "Al18": [6.32, 3.26, 4.87], "Al19": [4.49, 6.58, 5.16], "Al20": [0.92, 8.93, 2.6], "O21": [3.4, 10.61, 5.44], "O22": [5.0, 8.1, 7.64], "O23": [8.96, 2.8, 2.08], "O24": [4.42, 8.3, 1.84], "O25": [9.03, 2.48, 4.87], "O26": [7.28, 6.44, 2.33], "O27": [1.85, 5.67, 0.85], "O28": [8.64, 0.37, 6.73], "O29": [8.76, 5.89, 5.44], "O30": [1.59, 9.46, 4.12], "O31": [7.3, 7.07, 8.02], "O32": [1.84, 4.18, 7.26], "O33": [-0.1, 4.56, 2.58], "O34": [3.35, 9.39, 9.82], "O35": [4.6, 3.74, 5.22], "O36": [5.9, 10.43, 0.28], "O37": [7.5, 9.87, 8.48], "O38": [0.56, 0.66, 5.73], "O39": [7.86, 1.96, 8.69], "O40": [0.34, 3.85, 5.24], "O41": [8.67, 10.65, 4.12], "O42": [4.57, 6.05, 3.49], "O43": [3.37, 0.95, -0.08], "O44": [6.15, 1.55, 5.48], "O45": [7.76, 4.23, 10.83], "O46": [3.23, 2.04, 6.56], "O47": [9.56, 6.17, 0.76], "O48": [4.72, 6.81, 10.28], "O49": [3.39, 5.73, 6.22], "O50": [5.83, 9.82, 3.61], "O51": [10.38, 10.58, 8.75], "O52": [10.85, 1.46, 3.15], "O53": [6.22, 6.38, 5.51], "O54": [2.86, 2.98, 1.46], "O55": [1.32, 1.43, 8.67], "O56": [3.83, 11.28, 2.9], "O57": [-0.14, 3.57, 10.28], "O58": [8.04, 7.96, 3.96], "O59": [2.02, 7.59, 2.29], "O60": [8.65, 0.41, 0.11], "O61": [5.28, 2.63, 3.27], "O62": [5.44, 5.22, 8.05], "O63": [10.5, 7.3, 3.24], "O64": [6.11, 9.84, 6.15], "O65": [4.06, 8.25, 5.14], "O66": [10.73, 9.19, 6.3], "O67": [0.7, 6.62, 6.08], "O68": [2.1, 5.26, 3.86], "O69": [5.67, 2.58, 10.62], "O70": [5.45, 2.52, 7.94], "O71": [8.13, 8.13, -0.07], "O72": [1.08, 8.46, 9.91], "O73": [8.28, 4.87, 8.16], "O74": [7.13, 3.94, 6.31], "O75": [0.46, 0.96, 0.63], "O76": [10.11, 9.51, 1.95], "O77": [4.85, 10.79, 8.02], "O78": [7.09, 1.13, 2.26], "O79": [2.7, 6.63, 8.82], "O80": [5.02, 4.55, 1.55], "O81": [10.09, 2.78, 7.62], "O82": [0.17, 5.92, 8.7], "O83": [8.25, 8.75, 6.21], "O84": [7.69, 9.65, 1.75], "O85": [3.33, 3.76, 9.31], "O86": [1.99, 10.05, 1.59], "O87": [2.6, 2.41, 3.89], "O88": [2.4, 9.23, 7.21], "O89": [7.17, 4.32, 3.7], "O90": [9.74, 8.08, 8.17], "Zr91": [3.94, 3.85, 7.23], "Zr92": [2.01, 1.23, 2.18], "Zr93": [6.78, 3.53, 9.09], "Zr94": [1.47, 4.69, 9.6], "Zr95": [6.59, 0.8, 7.35], "Zr96": [9.14, 0.49, 2.08], "Zr97": [9.2, 3.98, 6.33], "Zr98": [3.71, 4.08, 3.12], "Zr99": [3.67, 9.29, 3.45], "Zr100": [9.8, 7.68, 5.22], "Zr101": [2.82, 7.72, 0.36], "Zr102": [8.96, 6.59, 9.25], "Zr103": [1.26, 2.2, 6.86], "Zr104": [5.43, 6.49, 1.69], "Zr105": [4.16, 1.43, 4.74], "Zr106": [1.51, 10.52, 9.91], "Zr107": [8.81, 7.86, 1.89], "Zr108": [6.8, 3.1, 1.9], "Zr109": [1.06, 7.73, 7.9], "Ta110": [9.92, 1.6, 9.38]}}, "gap_in_hse06_ev": 5.54, "gap_in_r2scan_ev": 4.32, "levels": [{"charges": "+1/0", "above_valence_edge_in_hse06_ev": 4.18, "below_conduction_edge_in_hse06_ev": 1.36, "above_valence_edge_in_r2scan_ev": 3.36}, {"charges": "0/−1", "above_valence_edge_in_hse06_ev": 4.86, "below_conduction_edge_in_hse06_ev": 0.68, "above_valence_edge_in_r2scan_ev": 4.15}], "vertical_levels": [{"from_charge": "+1", "to_charge": "0", "above_valence_edge_in_hse06_ev": 5.14, "below_conduction_edge_in_hse06_ev": 0.4}, {"from_charge": "0", "to_charge": "+1", "above_valence_edge_in_hse06_ev": 3.18, "below_conduction_edge_in_hse06_ev": 2.37}, {"from_charge": "−1", "to_charge": "0", "above_valence_edge_in_hse06_ev": 3.69, "below_conduction_edge_in_hse06_ev": 1.85}], "u_by_charge_in_hse06_ev": {"0": 0.68}, "states_in_hse06": [{"charge": "+1", "unpaired_electrons": 0, "lowest_of_the_charges_tried_at_fermi_levels": "below 4.18 eV", "formation_energy_in_r2scan_ev": -0.21, "correction_included_in_hse06_ev": 0.12, "bonds_of_the_added_Ta": "O at 1.94, O at 2.04, O at 2.06, O at 2.07, O at 2.11, O at 2.12, O at 2.15 Å", "unpaired_electrons_tried_in_either_method": [0], "starts": {"HSE06": 2, "r²SCAN": 7}, "largest_force_ev_per_angstrom": 0.017, "relaxed_positions_of_atoms_that_moved_over_0.15_angstrom": {"Al20": [0.99, 9.1, 2.51], "O24": [4.15, 8.17, 1.95], "O51": [10.34, 10.72, 8.65], "O57": [-0.23, 3.48, 10.19], "O59": [1.6, 7.58, 1.99], "O63": [10.31, 7.06, 3.33], "O72": [1.09, 8.58, 9.81], "O86": [1.94, 10.22, 1.51], "Zr99": [3.8, 9.35, 3.55]}}, {"charge": "0", "unpaired_electrons": 1, "carriers": "on or beside the defect", "lowest_of_the_charges_tried_at_fermi_levels": "above 4.18 eV and below 4.86 eV", "formation_energy_in_r2scan_ev": 3.15, "bonds_of_the_added_Ta": "O at 2.06, O at 2.11, O at 2.11, O at 2.11, O at 2.14, O at 2.16, O at 2.20 Å", "atoms_with_most_spin": [{"atom": "Ta110", "spin": 0.68}], "unpaired_electrons_tried_in_either_method": [1], "starts": {"HSE06": 2, "r²SCAN": 9}, "largest_force_ev_per_angstrom": 0.021, "relaxed_positions_of_atoms_that_moved_over_0.15_angstrom": {"Al20": [0.98, 9.09, 2.53], "O24": [4.19, 8.18, 1.94], "O59": [1.64, 7.58, 2.04], "O63": [10.32, 7.08, 3.34]}}, {"charge": "−1", "unpaired_electrons": 2, "carriers": "on or beside the defect", "lowest_of_the_charges_tried_at_fermi_levels": "above 4.86 eV", "formation_energy_in_r2scan_ev": 7.3, "correction_included_in_hse06_ev": 0.1, "bonds_of_the_added_Ta": "O at 2.11, O at 2.13, O at 2.17, O at 2.18, O at 2.18, O at 2.20, O at 2.24 Å", "atoms_with_most_spin": [{"atom": "Ta110", "spin": 1.12}, {"atom": "Zr93", "spin": 0.14, "from_the_added_atom_angstrom": 3.4, "bonds": "O at 1.94, O at 2.07, O at 2.10, O at 2.12, O at 2.18, O at 2.67 Å"}], "other_minima": [{"uncorrected_energy_over_this_in_hse06_ev": 0.2, "unpaired_electrons": 0}, {"uncorrected_energy_over_this_in_hse06_ev": 0.36, "unpaired_electrons": 0}], "unpaired_electrons_tried_in_either_method": [0, 2], "starts": {"HSE06": 4, "r²SCAN": 10}, "largest_force_ev_per_angstrom": 0.03, "relaxed_positions_of_atoms_that_moved_over_0.15_angstrom": {"O39": [7.87, 1.73, 8.61], "O55": [1.28, 1.55, 8.78], "Zr93": [6.97, 3.37, 9.14]}}]}